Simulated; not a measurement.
{"formula": "AgZnF6", "space_group": "P-31c", "property": "altermagnetism and spin splitting", "method": {"name": "r²SCAN", "program": "dft", "known_error": "Its classing of a given order agreed with a second analysis for all 137 antiferromagnets in our tests, so it is as sure as the calculated order and structure."}, "notes": ["These values belong to the calculated collinear order, which may well not be the real one, and another order would have others.", "The remaining notes are on the crystal's structure and ground state.", "r²SCAN can choose the wrong magnetic order, or give one to a crystal that really has none."], "caution": "The crystal's structure or ground state is in some doubt; see the notes after the results.", "values": {"is_altermagnet": false, "largest_spin_moment_within_a_sphere_μB": 0.39, "best_other_order_less_best_altermagnet_meV_per_magnetic_atom": -4.9}, "structure": {"cell": {"a": 4.95, "c": 9.388}, "sites": [["Ag", "2b", 0, 0, 0], ["Zn", "2c", "1/3", "2/3", 0.25], ["F", "12i", 0.0171, 0.3345, 0.1249]], "relaxed_in": "r²SCAN", "starting_structure": "a calculated one from the Alexandria database"}, "ground_state": {"method": "r²SCAN", "program": "dft", "energy_above_hull_meV_per_atom": 7, "magnetic_order": "antiferromagnetic"}, "notes_on_the_results": {"notes": ["In the calculated order, spins are parallel out to 4.69 Å, and opposed in 2/3 of the Ag–Ag pairs at 4.95 Å and in 2/3 at 6.82 Å. The real crystal's pattern can be another.", "It isn't an altermagnet, since a translation takes one spin's atoms to the other's, which makes the two spins' bands the same at every k-point. Of the orders that were searched, the best altermagnet lies 4.9 meV per Ag higher.", "The remaining notes are on the crystal's structure and ground state.", "In its magnetic order, a distortion strains the crystal by up to 1.2% and shifts atoms by up to 0.09 Å, which is averaged out in the structure that is given.", "Without a U, the gap in r²SCAN of a compound with moments on an open d shell can be several times too narrow."]}}